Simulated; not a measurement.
{"formula": "Ni2Pt3Ag", "space_group": "P-3m1", "property": "Bader charges", "method": {"name": "r²SCAN, with Bader's analysis of the density", "program": "our DFT code", "known_error": "In our tests on over 100 crystals, our DFT code's and VASP's mean charges of an element differed by 0.01 e in the median, and by about 0.3 e at most, in perchlorates, where our DFT code's match a calculation with all the electrons."}, "notes": ["Sites are numbered by element in the order of the structure's list, and are given only where an element's atoms differ by 0.05 e or more.", "A Bader charge is not an oxidation state: in a salt it's usually smaller, and in an alloy it also counts how the atoms share the space.", "Our own script averages the atoms' charges, and gives any maximum of the density on a bond between two like atoms of a non-metal or metalloid to those atoms.", "Electrons between the atoms, as in an electride, count as an atom's unless the density has a maximum there.", "The values leave out spin–orbit coupling.", "The remaining notes are on the crystal's structure and ground state.", "r²SCAN can give a metal moments that are too large, or that the real one lacks, and can choose the wrong order."], "values": {"mean_charges_e": {"Ni": 0.44, "Pt": -0.35, "Ag": 0.16}, "charges_of_unlike_sites_e": {"Pt1": -0.41, "Pt2": -0.31}, "mean_basin_volumes_Å3": {"Ni": 10.6, "Pt": 16.7, "Ag": 14.8}}, "structure": {"cell": {"a": 2.745, "c": 13.167}, "sites": [["Ni", "2d", "1/3", "2/3", 0.159], ["Pt", "1a", 0, 0, 0], ["Pt", "2d", "1/3", "2/3", 0.6855], ["Ag", "1b", 0, 0, 0.5]], "relaxed_in": "r²SCAN", "starting_structure": "a calculated one from the Open Quantum Materials Database"}, "ground_state": {"method": "r²SCAN", "program": "our DFT code", "energy_above_hull_meV_per_atom": 23, "magnetic_order": "ferromagnetic"}, "run_times": {"this_property": ["Our DFT code, r²SCAN single point with Bader charges (6 atoms, 1,296 k-points, spin-polarised): 68 s on 4 vCPUs (AMD EPYC)."]}}